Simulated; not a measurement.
{"property": "core-level binding energies and their shifts (XPS)", "surface": "amorphous Al₂O₃ with 7.2 OH per nm²", "species": "CH2F2 (difluoromethane), adsorbed whole. 1 of its F is bonded to 1 Al of the surface.", "structure_from": "r²SCAN+rVV10 in our DFT code relaxed it, after a search with a learned potential. It's the lowest structure found in which the adsorbate stays whole, and its reactions, which may lead lower, weren't searched for. In that functional it lies at -0.60 eV from the clean slab and the free adsorbate.", "series": ["Core levels after adsorption of the fluoromethanes on amorphous Al₂O₃ with 7.2 OH per nm², changing the number of F", "Core levels after adsorption of compounds of C on amorphous Al₂O₃ with 7.2 OH per nm², changing the ligands", "Core levels after adsorption of CH2F2 on hydroxylated amorphous oxides, changing the oxide"], "slab": "The slab was cut from a glass that the learned potential PET-MAD-S 1.6 quenched from the melt, and that r²SCAN+rVV10 relaxed to zero stress. Its lower part is held, and carries three split water molecules. That potential placed the water, and annealed the slab, and r²SCAN+rVV10 then chose among several forms. Here its cell has 36 Al, 61 O, 16 H, C and 2 F in all, on 1.11 nm², which makes 0.90 of the added species per nm². This is one patch of 1.1 nm² of one glass, whose sites differ from each other and from other patches'. The clean face is metastable, as a rearranged form of a slab of 111 atoms lies about 1.0 eV lower in r²SCAN+rVV10.", "definition": "A binding energy is the energy that takes one electron out of that atom's core shell, with the other electrons relaxed and the nuclei held, as in the main line of an X-ray photoelectron spectrum (XPS). It counts from the clean face's vacuum level, with the substrate's own lines held where they are on the clean face, as spectra are aligned in practice. A measured spectrum counts from the sample's Fermi level, and so lies several eV lower, so it's the distances between the lines here, the substrate's included, that compare with one. A shift is this line less the other, so that a positive one is a higher binding energy. Its initial-state part is the change in the depth of the shell's Kohn–Sham level without a hole, and its final-state part is the rest, which is negative where the hole is better screened. Satellites, multiplets and vibrations are left out.", "method": "Plane-wave PAW DFT in VASP 6.6.1, in r²SCAN, HSE06 and PBEsol, all on that one structure, with a cutoff of 450 eV, real-space projectors, Gaussian smearing of 0.05 eV, the Γ point, and the Coulomb kernel cut off across the vacuum. The PAW files are Al_GW, O, H, C and F. Each energy is the difference of two self-consistent total energies, with and without the hole (ΔSCF). The hole is spherical and has no spin, and the rest of the core is frozen. The runs have no spin. The electron leaves the slab. Our own classical correction turns the thin slab, with a hole in every cell, into a thick solid with one hole. It treats the hole as a charge in a layered dielectric (after Komsa and Pasquarello, Phys. Rev. Lett. 110, 095505, 2013), whose permittivity is the slab's own answer to a field in r²SCAN. With a hole the bands' fillings are held, with few or no empty bands, so VASP's warnings of too few bands and of their order are expected. The energy is minimised until a step gains under 3 meV, or for at most 16 steps (twice, if those still gain over 30), in PBEsol from the ground state's orbitals, and then in each other functional from the last one's. That aims at the state which grows out of the ground state, though where the hole pulls an empty level down, electrons can drift into it. Charges are Bader's, from critic2, and count the hole's own. They're only a rough guide to a shift, since a hole makes its atom's basin swell, and the border between two atoms of one element moves easily. So a species' gain of Bader electrons overstates what the hole draws from the slab, most of all where its atom is bonded to the surface. A bond here is a distance within about 0.4 Å of the sum of two covalent radii.", "scale": "The calculation gives only differences, so each functional is made to match one measured line of each element, which no shift depends on: F 1s at 694.31 eV in HF gas (as given by Beach, 1985); C 1s at 290.84 eV in CH4 gas (as given by Wang and Chong, 2025); Al 2p3/2 at 72.7 eV from the Fermi level in aluminium (as given by Preobrajenski et al., 2021), with HSE06 made to match r²SCAN on AlCl3 gas instead; O 1s at 539.9 eV in H2O gas (as given by Ozaki et al., 2016). ", "known_errors": "Our lab check was on OH, water and small molecules on oxides, half of them on TiO₂. r²SCAN missed 14 measured shifts between two lines of one element in one sample by 0.30 eV on average, or 11% of their mean size (HSE06 by 0.31 eV and PBEsol by 0.29 eV), and by 1.1 at most, and had the right sign in 14 of the 14 of 0.2 eV or more. It missed 4 distances between lines of unlike elements by 0.34 eV on average, or 0.16% (HSE06 by 0.26 eV and PBEsol by 0.53 eV), and by 0.5 at most. That met our own marks. It had no case like this one, with such a species on this sort of substrate, so these values' errors may be larger. The scale of Al is set in a metallic crystal, and carries over to other materials less well. On such scales r²SCAN's binding energies of gases were off from measurements by -0.1 to +0.1 eV for Sn, -1.2 to -0.3 eV for Ti, -1.1 to -0.3 eV for Cr, +0.3 to +0.4 eV for Fe and +0.2 to +0.9 eV for Co (at most 0.3%), and no other element was tested. A distance between such a line and another element's has that error too, and shifts between like compounds should be surer. On the molecules by which we chose the PAW files, r²SCAN's shifts differed on average from those of all-electron PySCF, whose whole core relaxes, by 0.03 eV for F (3%; 8 molecules; 0.01 eV in the final-state part alone), 0.05 eV for C (1%; 10 molecules; 0.03 eV in the final-state part alone), 0.15 eV for Al (6%; 6 molecules; 0.09 eV in the final-state part alone) and 0.03 eV for O (2%; 8 molecules; 0.05 eV in the final-state part alone). In tests on a few insulators and semiconductors, a line moved by 0.03 eV on average and 0.16 at most with the holes twice as far apart, at the same coverage (21 holes, in PBEsol); by 0.03 eV on average and 0.10 at most with a thicker slab (9 holes, in PBEsol); by 0.01 eV on average and 0.08 at most with a finer k-mesh (15 holes, in PBEsol); by 0.03 eV on average and 0.13 at most with a cutoff of 600 eV and exact projectors (9 holes, in r²SCAN). Between our thin slabs of one compound, the distance of the substrate's own lines from each other varies by up to about 0.4 eV (0.7 in SrTiO₃). No shift of a surface species from a free molecule was checked against measurements, and such a one also has the error of the face's vacuum level. The lines are for this coverage, and include the field of the species in the other cells. In three PBEsol tests outside metals, a quarter of the coverage moved a line by 0.14 to 0.37 eV, or 14 to 27% of the species' change to the vacuum level. A line also depends on its structure: bonds 0.02 Å shorter moved one molecule's Hf 4f by 0.22 eV.", "substrate": {"about": "Its own lines are of a hole on one atom near the clean slab's middle, which is only 5 Å under its outermost atoms, moved by their initial-state shifts to the mean of that element's atoms there.", "binding_energy_eV": {"Al 2p3/2": {"r²SCAN": 79.2, "HSE06": 79.16, "PBEsol": 78.93}, "O 1s": {"r²SCAN": 536.03, "HSE06": 535.99, "PBEsol": 536.04}}, "standard_deviation_of_those_atoms'_levels_in_r²SCAN_eV": {"Al": 0.38, "O": 0.44}, "electronic_permittivity_in_the_slab's_middle_in_r²SCAN": 2.8, "change_of_the_vacuum_level_from_the_clean_face's_in_r²SCAN_eV": -0.39}, "lines": [{"line": "F 1s", "atom": "F1", "which_is": "F in CH2F2, bonded to C, and to Al of the surface", "atoms_like_it_with_itself": 1, "bond_lengths_ang": {"C": [1.41], "surface Al": [2.16]}, "height_over_the_clean_face's_outermost_heavy_atom_ang": 0.0, "binding_energy_eV": {"r²SCAN": 693.57, "HSE06": 693.54, "PBEsol": 693.5}, "shifts": [{"from": "free CH2F2's F bonded to C", "eV": {"r²SCAN": -0.15, "HSE06": -0.16, "PBEsol": -0.26}, "initial-state_part_in_r²SCAN_eV": 1.33, "final-state_part_in_r²SCAN_eV": -1.48}], "in_r²SCAN": {"bader_charge_without_and_with_the_hole_e": [-0.7, 0.02], "species'_gain_of_bader_electrons_with_the_hole": 0.09, "correction_for_the_hole's_images_already_included_eV": 3.01}}, {"line": "C 1s", "atom": "C2", "which_is": "C in CH2F2, bonded to 2 H and 2 F", "atoms_like_it_with_itself": 1, "bond_lengths_ang": {"H": [1.09, 1.09], "F": [1.35, 1.41]}, "height_over_the_clean_face's_outermost_heavy_atom_ang": 0.9, "doubt": "Its energy was slow to settle, probably as electrons drifted into a level that the hole pulls down. So every functional's value may include some or all of that transfer, and a measured line may be split, or lie higher. ", "binding_energy_eV": {"r²SCAN": 295.8, "HSE06": 295.96, "PBEsol": 295.53}, "shifts": [{"from": "free CH2F2's C bonded to 2 H and 2 F", "eV": {"r²SCAN": -0.55, "HSE06": -0.47, "PBEsol": -0.68}, "initial-state_part_in_r²SCAN_eV": 0.64, "final-state_part_in_r²SCAN_eV": -1.19}], "in_r²SCAN": {"bader_charge_without_and_with_the_hole_e": [1.02, 0.19], "species'_gain_of_bader_electrons_with_the_hole": 0.14, "correction_for_the_hole's_images_already_included_eV": 3.1}}, {"line": "F 1s", "atom": "F3", "which_is": "F in CH2F2, bonded to C", "atoms_like_it_with_itself": 1, "bond_lengths_ang": {"C": [1.35]}, "height_over_the_clean_face's_outermost_heavy_atom_ang": 1.2, "binding_energy_eV": {"r²SCAN": 693.62, "HSE06": 693.62, "PBEsol": 693.57}, "shifts": [{"from": "free CH2F2's F bonded to C", "eV": {"r²SCAN": -0.09, "HSE06": -0.08, "PBEsol": -0.19}, "initial-state_part_in_r²SCAN_eV": 0.92, "final-state_part_in_r²SCAN_eV": -1.01}], "in_r²SCAN": {"bader_charge_without_and_with_the_hole_e": [-0.67, 0.08], "species'_gain_of_bader_electrons_with_the_hole": 0.07, "correction_for_the_hole's_images_already_included_eV": 3.15}}, {"line": "Al 2p3/2", "atom": "Al4", "which_is": "surface Al bonded to 5 O, and to F of the species", "atoms_like_it_with_itself": 1, "bond_lengths_ang": {"O": [1.82, 1.86, 1.87, 1.93, 1.96], "species F": [2.16]}, "height_over_the_clean_face's_outermost_heavy_atom_ang": -2.1, "binding_energy_eV": {"r²SCAN": 80.11, "HSE06": 80.08, "PBEsol": 79.81}, "shifts": [{"from": "the substrate's own line", "eV": {"r²SCAN": 0.91, "HSE06": 0.93, "PBEsol": 0.87}, "initial-state_part_in_r²SCAN_eV": 0.7, "final-state_part_in_r²SCAN_eV": 0.21}], "in_r²SCAN": {"bader_charge_without_and_with_the_hole_e": [2.52, 2.97], "correction_for_the_hole's_images_already_included_eV": 2.68}}], "agreement_of_the_functionals": {"shifts_whose_sign_they_agree_on": 3, "shifts_whose_sign_they_disagree_on": 0, "other_shifts_within_0.1_eV_of_zero_in_one_or_more": 1, "their_mean_span": "0.12 eV, or 29% of the shifts' mean size"}, "clean_face's_top_atoms'_binding_energies_in_r²SCAN_eV": ["Al bonded to 5 O, 1.4 Å deep: 79.40", "Al bonded to 5 O, 3.2 Å deep: 79.84", "Al bonded to 6 O, 2.8 Å deep: 79.67", "Al bonded to 4 O, 3.0 Å deep: 79.31"], "structure": {"about": "In Å, with z along the outward normal. The atoms with lines are numbered, and the rest of the species and the slab's nearest atoms follow.", "cell_ang": [[10.363, 0.0, 0.0], [-0.074, 10.699, 0.0], [0.0, 0.0, 24.0]], "atoms": ["F1 0.00 0.00 0.00", "C2 0.80 -0.66 0.95", "F3 0.19 -1.84 1.20", "Al4 0.62 0.13 -2.06", "H 1.78 -0.83 0.51", "H 0.78 -0.05 1.85", "O 1.65 -1.37 -1.90", "O -0.96 -0.80 -2.38", "O 1.91 1.27 -1.33", "O -0.52 1.64 -2.43", "O 1.59 0.42 -3.74", "H 0.05 -3.68 -0.19", "H 1.63 2.12 -0.93", "O 3.11 -2.95 0.05", "Al -1.86 0.63 -2.95", "Al 2.62 -1.15 -3.46", "Al 2.96 1.52 -2.83", "H 3.98 -2.57 0.06", "Al 2.20 -3.00 -1.42", "O 0.65 -3.94 -0.89", "Al -0.98 -2.17 -3.50", "Al 0.06 2.99 -3.39", "O 0.67 -2.38 -4.08", "O 3.90 -0.02 -2.75", "O 1.81 3.11 -3.31", "O -1.77 0.47 -4.66"]}, "run_times": ["the ground state of a slab in VASP, in PBEsol and then r²SCAN and then HSE06, with its answer to a field (116 atoms): 744 s on 16 vCPUs (AMD EPYC).", "a core hole of a slab in VASP, in PBEsol and then r²SCAN and then HSE06, 4 runs (116 atoms): 319 to 485 s each on 16 vCPUs (AMD EPYC, Intel Xeon)."]}